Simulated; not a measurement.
{"formula": "Rb2MgPd2O6", "space_group": "C2/m", "property": "refractive index and optical absorption", "method": {"name": "r²SCAN by independent particles, moved to HSE06's gap, without excitons, local fields, phonons or spin–orbit coupling", "program": "dft", "known_error": "In our tests on 54 crystals with direct gaps over 1.2 eV, it missed the refractive index measured below the gap by 3% on average, while Abbe numbers were about a quarter too high, and absorption near the edge was often only half the measured."}, "notes": ["If this gap lies between the filled and the empty d levels of Pd, excitations within that shell can absorb light far below it.", "The onsets share the error of HSE06's gap. We have no test on such crystals, and in our tests on nine compounds of Pd, Pt or Ir without moments, none an oxide, fluoride or chloride, HSE06 missed the measured gap by 0.3 eV on average, either way.", "Coordinates of k are in the reciprocal axes of the conventional cell.", "The remaining notes are on the crystal's structure and ground state.", "In our tests on compounds of Rh, Ir, Pd, Pt or Au with oxygen or a halogen, the gap in r²SCAN was typically 30 to 50% narrower than HSE06's, which may itself be too wide."], "structure": {"cell": {"a": 5.329, "b": 9.281, "c": 6.619, "beta": 105.17}, "sites": [["Rb", "4g", 0, 0.1658, 0], ["Mg", "2c", 0, 0, 0.5], ["Pd", "4h", 0, 0.3339, 0.5], ["O", "4i", 0.291, 0, 0.3391], ["O", "8j", 0.2221, 0.1712, 0.6591]], "relaxed_in": "r²SCAN", "starting_structure": "a guess, made by putting other elements into another crystal's structure, and relaxing or resizing it with learned potentials"}, "values": {"refractive_index_at_long_wavelengths": 2.24, "electronic_permittivity": 5.0, "refractive_index_at_589_nm": 2.37, "refractive_index_at_589_nm_by_polarisation": {"perpendicular to the ab plane": 2.11, "along a": 2.49, "along b": 2.49}, "birefringence_at_long_wavelengths": 0.307, "birefringence_at_589_nm": 0.38, "abbe_number": 11, "onset_of_direct_absorption_at_1_per_μm_eV": 3.36, "onset_above_band_gap_eV": 0.2, "onset_of_direct_absorption_at_10_per_μm_eV": 3.45, "direct_absorption_at_589_nm_per_μm": 0, "efficiency_of_an_ideal_solar_cell_0.5_μm_thick_by_direct_absorption_percent": 1.8}, "ground_state": {"method": "r²SCAN", "program": "dft", "energy_above_hull_meV_per_atom": 0, "magnetic_order": "none"}, "notes_on_the_results": {"notes": ["Every transition is moved up by 1.32 eV, which makes the least direct gap 3.36 eV, as in HSE06. The band gap in HSE06 is 3.16 eV, and without phonons nothing is absorbed between the two.", "The transition across r²SCAN's least direct gap, at a point near k = (0.08, 1, 0.07), is weak: its Kane energy 2|p|²/m is 0.25 eV, as a mean over polarisations. The first transition at that point whose mean Kane energy is 1 eV or more lies 1.54 eV higher. But absorption is strong just above that gap, so the transition across the least direct gap doesn't describe the edge.", "The polarisations' onsets lie close together: their spread, from where one reaches 1 per μm to where all do, is 0.05 eV.", "Up to 10 eV, the mean ε₂, smoothed by 0.1 eV, has peaks of 8.9 at 4.9 eV, 12 at 5.4 eV and 3.0 at 7.3 eV.", "Sunlight (AM1.5G) offers 1.2 mA/cm² above the band gap of 3.16 eV, of which a film 500 nm thick on a mirror, with no reflection at its front, absorbs 0.7 by direct transitions. With only the radiative loss of a perfect absorber with that gap, a film's efficiency would be 1.8%."]}, "run_times": {"this_property": ["HSE06 single point with band energies (11 atoms, 80 k-points, bands at 6 k-points): 20 s on 16 vCPUs (Intel Xeon).", "r²SCAN single point with independent-particle optics (11 atoms, 96 k-points, 24-point k-mesh for the optics, 95 bands, k·p interpolation between the k-points): 23 s on 4 vCPUs (AMD EPYC).", "r²SCAN single point with independent-particle optics (11 atoms, 96 k-points, 1 k-point for the optics, 27 empty bands): 10 s on 4 vCPUs (AMD EPYC).", "Together these used 7.5 vCPU-minutes."]}}